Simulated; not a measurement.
{"formula": "Sc2TiB6", "space_group": "P6/mmm", "property": "Bader charges", "method": {"name": "r²SCAN, with Bader's analysis of the density", "program": "our DFT code", "known_error": "In our tests on over 100 crystals, our DFT code's and VASP's mean charges of an element differed by 0.01 e in the median, and by about 0.3 e at most, in perchlorates, where our DFT code's match a calculation with all the electrons."}, "notes": ["A Bader charge is not an oxidation state: in a salt it's usually smaller, and in an alloy it also counts how the atoms share the space.", "Our own script averages the atoms' charges, and gives any maximum of the density on a bond between two like atoms of a non-metal or metalloid to those atoms.", "Electrons between the atoms, as in an electride, count as an atom's unless the density has a maximum there."], "values": {"mean_charges_e": {"Sc": 1.59, "Ti": 1.53, "B": -0.78}, "mean_basin_volumes_Å3": {"Sc": 9.0, "Ti": 9.1, "B": 9.7}}, "structure": {"cell": {"a": 5.375, "c": 3.419}, "sites": [["Sc", "2c", "1/3", "2/3", 0], ["Ti", "1a", 0, 0, 0], ["B", "6k", 0.3283, 0, 0.5]], "relaxed_in": "r²SCAN", "starting_structure": "a calculated one from the Alexandria database"}, "ground_state": {"method": "r²SCAN", "program": "our DFT code", "energy_above_hull_meV_per_atom": 16, "magnetic_order": "none"}, "run_times": {"this_property": ["Our DFT code, r²SCAN single point with Bader charges (9 atoms, 1,215 k-points): 12 s on 4 vCPUs (AMD EPYC)."]}}